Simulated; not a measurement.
{"formula": "Mg3Ag12Ga", "space_group": "P4/mmm", "property": "optical response and colour of a metal", "method": {"name": "r²SCAN", "program": "dft", "known_error": "In our tests on 21 metals, its reflectance near 633 nm missed the measured one by 4 percentage points in the median, but by 19 to 28 in copper, TiN and AuAl₂, and in an earlier test by 38 in VN."}, "notes": ["The spectrum is that of independent particles, without local fields or spin–orbit coupling. The free electrons' damping isn't calculated, but taken as 0.1 eV. The transitions between bands are smeared by 0.1 eV, and their lifetimes, which would smooth peaks and dips, are left out.", "A reflectance is a flat surface's at normal incidence, and the colour is that of its mirror reflection in daylight. They and ε are means over polarisations. The film is free-standing and has that mean ε, and the sunlight is AM1.5G. The sphere is far smaller than the wavelength, and a value for a range is a mean over photon energy. The dip is the lowest clear local minimum from 390 to 750 nm, and its place is only rough.", "r²SCAN puts the filled d bands of Ag too high, so any transitions from them begin too low, in a true metal by some tenths of an eV.", "The lowest plasmon is taken as the first energy at which ε₁ rises through zero with an ε₂ under 2, or under 5 if that zero is sharp. The strongest peak of energy loss can lie far higher."], "values": {"unscreened_plasma_energy_of_free_electrons_eV": 7.67, "least_unscreened_plasma_energy_over_polarisations_eV": 7.41, "polarisation_of_plasmon_and_onset": "none, as they are those of the mean ε", "lowest_plasmon_eV": 7.47, "interband_onset_eV": null, "reflectance_percent": {"450 nm": 53, "550 nm": 79, "633 nm": 89, "650 nm": 91}, "permittivity_at_633_nm": {"ε1": -15, "ε2": 3.7}, "dip_in_reflectance": {"wavelength_nm": 450, "reflectance_percent": 53}, "interband_ε2": {"0.5 eV": 64, "0.75 eV": 22, "1 eV": 10, "1.25 eV": 4.7, "1.5 eV": 3.0, "2 eV": 3.1, "3 eV": 6.5, "5 eV": 3.4}, "plasmonic_quality_−ε1/ε2_at_633_nm": 4.1, "colour_CIELAB": {"L*": 92, "a*": 0, "b*": 19, "C*": 19}, "sunlight_absorbed_by_an_opaque_piece_percent": 15, "daylight_through_a_10_nm_film_percent": 50, "width_of_hyperbolic_range_eV": 0.0, "absorption_of_a_small_sphere_in_water_um2_per_um3": {"400 to 700 nm": 28, "700 to 1350 nm": 0.77}, "mean_interband_ε2_from_800_to_2500_nm": 15}, "structure": {"cell": {"a": 4.121, "c": 16.325}, "sites": [["Mg", "1a", 0, 0, 0], ["Mg", "2g", 0, 0, 0.251], ["Ag", "1c", 0.5, 0.5, 0], ["Ag", "1d", 0.5, 0.5, 0.5], ["Ag", "2h", 0.5, 0.5, 0.2516], ["Ag", "4i", 0, 0.5, 0.1255], ["Ag", "4i", 0, 0.5, 0.3773], ["Ga", "1b", 0, 0, 0.5]], "relaxed_in": "r²SCAN", "starting_structure": "a calculated one from the Alexandria database"}, "ground_state": {"method": "r²SCAN", "program": "dft", "energy_above_hull_meV_per_atom": 12, "magnetic_order": "none"}, "notes_on_the_results": {"notes": ["The free electrons' plasma energy is 7.67 eV (7.8 across c and 7.4 along c). With the transitions between bands, the lowest plasmon lies at 7.47 eV, where the mean ε₁ rises through zero and ε₂, with the free electrons' part, is 1.9. By axis, the lowest plasmons are: 7.46 eV across c and 7.48 eV along c.", "Up to 8 eV, the mean ε₂ of the transitions between bands has a local peak of 7.3 at 2.9 eV. It is already over 1 at 0.3 eV, the lowest energy that is looked at, so no onset is given. A clear window, in which it stays under 1 just above the plasmon, is looked for only where the plasmon lies under 5 eV.", "Between 0.5 and 5 eV, a small sphere of it in water absorbs with its most prominent peak at 2.64 eV, where its cross-section for each volume is 51 μm² per μm³ and ε is −4.8 + 5.0i for the polarisation that absorbs most. By 5 eV that cross-section has risen further, to 118. The sphere's plasmon needs ε₁ near −3.5 and a small ε₂."]}, "run_times": {"this_property": ["r²SCAN single point with independent-particle optics (16 atoms, 256 k-points, 128-point k-mesh for the optics, 223 bands, k·p interpolation between the k-points): 3.3 min on 4 vCPUs (Intel Xeon)."]}}